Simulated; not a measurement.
{"formula": "Mg4AuIn3", "space_group": "P4/mmm", "property": "relaxed structure and formation energy", "method": {"name": "r²SCAN", "program": "dft", "known_error": "On alloys and other crystals with few anions or none in our tests, it missed measured formation enthalpies by 0.05 eV per atom and volumes by 1.5% on average. Its competing phases and elements may have used any of our builds. Put on one zero, their energies agreed within 0.13 meV per atom in nine of ten, but about one magnetic run in fifty ended in another state."}, "notes": ["A learned potential took the relaxation's first steps, and DFT finished it. No distortion of lower symmetry was looked for, except any that an order of spins or orbitals brings, so the crystal may be unstable against one.", "The values with spin–orbit coupling rest on a further run, with no atom moved. All the others leave it out.", "The hull is built from a list of measured and predicted phases of these elements, in the same method. Most of those were relaxed by a learned potential and then loosely by DFT, which in a few left the potential's cell as it was.", "In our tests the cohesive energies of 22 transition metals missed by 0.4 eV per atom on average, and a compound carries its elements' errors in proportion.", "The states at the Fermi level are averaged over about 0.1 eV.", "A label such as Mg1 counts that element's sites, in the structure's order.", "The formation energy is relative to hcp Mg, fcc Au and tetragonal In.", "Our list of phases has no other structure of this formula, so none was compared."], "structure": {"cell": {"a": 3.255, "c": 16.224}, "sites": [["Mg", "2g", 0, 0, 0.0992], ["Mg", "2g", 0, 0, 0.3664], ["Au", "1c", 0.5, 0.5, 0], ["In", "1d", 0.5, 0.5, 0.5], ["In", "2h", 0.5, 0.5, 0.2349]], "relaxed_in": "r²SCAN", "before_relaxation": {"source": "a calculated one from the Alexandria database", "space_group": "P4/mmm", "cell": {"a": 3.247, "c": 16.771}, "sites": [["Mg", "2g", 0, 0, 0.1001], ["Mg", "2g", 0, 0, 0.3662], ["Au", "1c", 0.5, 0.5, 0], ["In", "1d", 0.5, 0.5, 0.5], ["In", "2h", 0.5, 0.5, 0.234]]}}, "values": {"formation_energy_eV_per_atom": -0.253, "energy_above_hull_meV_per_atom": 15, "cohesive_energy_eV_per_atom": 2.44, "band_gap_eV": 0.0, "states_at_fermi_level_per_eV_per_atom": 0.37, "unenhanced_sommerfeld_coefficient_mJ_per_K2_per_mol_of_atoms": 0.88, "density_g_per_cm3": 6.17, "volume_Å3_per_atom": 21.49, "magnetic_order": "none", "formation_energy_with_spin_orbit_eV_per_atom": -0.258, "band_gap_with_spin_orbit_eV": 0.0, "states_at_fermi_level_with_spin_orbit_per_eV_per_atom": 0.37, "dimensions_of_bonding": 3, "is_polar": false, "nearest_neighbours_Å": {"Mg–Au": 2.81, "Mg–In": 3.14}, "neighbours": {"Mg1": "4 Au at 2.81 Å, 4 In at 3.18 Å and 5 Mg (1 at 3.22 and 4 at 3.26 Å)", "Mg2": "8 In (4 at 3.14 and 4 at 3.16 Å) and 4 Mg at 3.26 Å [cuboctahedron]", "Au": "8 Mg at 2.81 Å and 4 Au at 3.26 Å [distorted cuboctahedron]", "In1": "8 Mg at 3.16 Å and 4 In at 3.26 Å [cuboctahedron]", "In2": "8 Mg (4 at 3.14 and 4 at 3.18 Å) and 4 In at 3.26 Å [cuboctahedron]"}, "shortest_distances_of_other_pairs_Å": {"Au–In": 3.81}, "lowest_mixture_of_other_formulas": [{"formula": "MgIn", "space_group": "P4/mmm", "share_of_atoms": 0.583, "formation_energy_eV_per_atom": -0.136, "structure_is_from": "the Materials Project"}, {"formula": "MgAuIn", "space_group": "F-43m", "share_of_atoms": 0.25, "formation_energy_eV_per_atom": -0.464, "structure_is_from": "Alexandria"}, {"formula": "Mg3Au", "space_group": "P6_3cm", "share_of_atoms": 0.167, "formation_energy_eV_per_atom": -0.434, "structure_is_from": "the Materials Project"}], "energy_above_that_mixture_meV_per_atom": 15}, "notes_on_the_results": {"notes": ["The relaxed crystal is itself among the listed phases, one from Alexandria.", "No moments survive from a start with parallel spins. The first, coarse run had moments, which died in the relaxation."]}, "run_times": {"relaxation_and_ground_state": ["The learned potential PET-MAD, first guess at the structure, which DFT may not use (8 atoms): 12 s on 4 vCPUs (AMD EPYC).", "r²SCAN single point, 4 runs (8 atoms): from 10 s (50 k-points, spin-polarised) to 14 s (484 k-points) on 4 vCPUs (AMD EPYC), summing to 46 s.", "r²SCAN relaxation, 3 runs (8 atoms): from 8 s (484 k-points, 4 steps) to 12 s (256 k-points, spin-polarised, 5 steps) on 16 vCPUs (AMD EPYC), summing to 30 s.", "r²SCAN single point with band energies (8 atoms, 288 k-points, bands at 141 k-points): 9 s on 16 vCPUs (AMD EPYC).", "r²SCAN single point with density of states (8 atoms, 100 k-points, 800-point k-mesh for the density of states): 13 s on 4 vCPUs (AMD EPYC).", "r²SCAN+SOC single point with density of states (8 atoms, 100 k-points, 800-point k-mesh for the density of states): 14 s on 16 vCPUs (AMD EPYC).", "Together these used 19 vCPU-minutes."]}}